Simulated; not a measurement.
{"title": "H(g) + Cl* → HCl(g), at a surface Si atom on Cl-covered Si(001)-2×1, with one P atom just under the site", "sort": "abstraction by a radical", "process": "epitaxy on Si from the vapour, or its doping, pretreatment or contamination", "equation": "H(g) + Cl* → HCl(g)", "surface": "Cl-covered Si(001)-2×1, with one P atom just under the site: rows of dimers, eight to a cell. Each dangling bond bears Cl. The site is a surface Si atom. In the equation, * marks a group on the surface.", "molecules": ["atomic hydrogen"], "series": [{"series": "abstraction by a radical, as a guest atom changes (reaction: H(g) + Cl* → HCl(g); crystal: Si; face: (001)-2×1; cover of the other sites: Cl; at a surface Si atom)", "what_changes": "a guest atom", "here": "with one P atom just under the site"}], "method": {"slab": "The slab has 7 atomic layers, and was built at the bulk's r²SCAN+rVV10 lattice constants. Its lowest two layers are held, as is the underside's ending of H. The top's reconstruction and cover were chosen, and weren't tested against others. For this record DFT relaxed all but the 64 held atoms of the slab's 160 (Si₁₁₁PH₃₂Cl₁₆), in a periodic cell of 15.37 by 15.37 Å at 90° (2.36 nm²) that is 27.5 Å high.", "dft": "Plane-wave PAW DFT in our DFT code, with a cutoff of 510 eV (around which the plane waves fade out), the single k-point (0.25, 0.25), Gaussian smearing of 0.02 eV and a dipole correction. Each gas is one molecule in a box, at the same cutoff. Structures were converged on r²SCAN+rVV10's own forces, to 0.03 eV/Å unless a doubt says otherwise, by our optimiser, in which a learned potential only chooses the next point. Each energy is then a single point with a search for lower electronic states, magnetic ones included. The values in HSE06-D3(BJ), rev-vdW-DF2 and RPBE are such single points on r²SCAN+rVV10's structures, and not those methods' own minima or saddles. RPBE has no dispersion term, so can put a state that dispersion binds, as it does a large adsorbed molecule, far too high.", "search": "Paths were searched with the potential PET-MAD (PET-MAD-S 1.6, learned from r²SCAN without spin), with D3(BJ) added. From 1 choice of reacting atoms it relaxed 80 poses with the bonds half made, tried to climb from 2 of them to saddles, and drove the bonds from 26 other starts, and found 3 paths, repeats included. One of the lowest paths was then tried in DFT. Each saddle has a negative curvature in DFT, and was followed down on both sides. A lower path, or another reaction altogether, may exist. Any barrier between the gas and the path's start wasn't searched for in DFT.", "zero_point_terms": "They are harmonic, from the vibrations of 6 atoms at and around the reacting bonds, with all the others held. Each is for r²SCAN+rVV10's own states, and needn't suit a method whose value is between others."}, "known_errors": ["This sort of step missed our check against measurements. Against 3 measured activation energies for an H atom to take hydrogen from silicon or diamond, with zero-point terms added and the lowest of our mechanisms for each, r²SCAN+rVV10 was off by 0.15 eV on average (131% of their mean size), and too low in each. Most of that error is diamond's, as silicon has almost no barrier.", "In 94 random steps of this kind, a second search with two to four times the tries found a path more than 0.1 eV lower, or one with no barrier, in 6, where barriers averaged 1.0 eV. Six slower ones hadn't ended, and neither search can find a mechanism that wasn't among its routes.", "On our structures, mostly of non-metals, VASP's single points repeated 133 of r²SCAN+rVV10's barriers to 0.008 eV on average (1% of their mean size), and 159 reaction energies to 0.012 eV (1%). A finer k-mesh moved such values by under 0.01 eV on average (under 1%), and by 0.17 eV at most.", "Energies are electronic ones, extrapolated to no smearing, with no zero-point, thermal or entropy terms and no spin–orbit coupling. They hold for this slab and coverage, and the slab's size wasn't varied for this case."], "reacting_bonds": {"site_and_mechanism": "the radical bonds to the Cl atom", "bonds_to_form": ["H161–Cl159"], "bonds_to_break": ["Si11–Cl159"]}, "outcome": "One saddle was found on the path.", "values": [{"quantity": "barrier", "definition": "The energy of the saddle less that of intermediate 1.", "eV": {"r²SCAN+rVV10": 0.25, "HSE06-D3(BJ)": 0.36, "rev-vdW-DF2": 0.07, "RPBE": 0.13}, "agreement": "The slab's 3 methods with dispersion span 0.29 eV, or 116% of r²SCAN+rVV10's value.", "zero_point_term_to_add_eV": {"r²SCAN+rVV10": -0.01}}, {"quantity": "saddle's energy from the gas", "definition": "The energy of the saddle less that of the reactants apart. It's negative where the saddle lies below the gas's level.", "eV": {"r²SCAN+rVV10": 0.18, "HSE06-D3(BJ)": 0.35, "rev-vdW-DF2": 0.0, "RPBE": 0.22}, "agreement": "The slab's 3 methods with dispersion span 0.35 eV, or 194% of r²SCAN+rVV10's value. RPBE, without dispersion, has the same sign as r²SCAN+rVV10.", "zero_point_term_to_add_eV": {"r²SCAN+rVV10": 0.02}}, {"quantity": "reverse barrier", "definition": "The energy of the saddle less that of the path's end.", "eV": {"r²SCAN+rVV10": 1.56, "HSE06-D3(BJ)": 1.76, "rev-vdW-DF2": 1.66, "RPBE": 1.98}, "agreement": "The slab's 3 methods with dispersion span 0.20 eV, or 13% of r²SCAN+rVV10's value.", "zero_point_term_to_add_eV": {"r²SCAN+rVV10": -0.13}}, {"quantity": "largest rise", "definition": "Each method's own largest rise from one state to a later one, between the reactants and the products, among the states that it calculated. In r²SCAN+rVV10 it's from intermediate 1 to the saddle.", "eV": {"r²SCAN+rVV10": 0.25, "HSE06-D3(BJ)": 0.36, "rev-vdW-DF2": 0.12, "RPBE": 0.22}, "agreement": "The slab's 3 methods with dispersion span 0.24 eV, or 96% of r²SCAN+rVV10's value.", "zero_point_term_to_add_eV": {"r²SCAN+rVV10": -0.01}}, {"quantity": "adsorption energy", "definition": "The energy of intermediate 1 less that of the reactants apart. It's negative where the gas binds, before it reacts. Only places near the reacting sites were searched.", "eV": {"r²SCAN+rVV10": -0.07, "HSE06-D3(BJ)": -0.02, "rev-vdW-DF2": -0.07, "RPBE": 0.09}, "agreement": "The slab's 3 methods with dispersion agree on the sign, and span 0.05 eV. RPBE, without dispersion, has the opposite sign to r²SCAN+rVV10.", "zero_point_term_to_add_eV": {"r²SCAN+rVV10": 0.03}}, {"quantity": "reaction energy", "definition": "The energy of the products apart less that of the reactants apart. It's negative where the step releases energy. The surface after was relaxed from this path's end, and may not be in its lowest form.", "eV": {"r²SCAN+rVV10": -1.26, "HSE06-D3(BJ)": -1.26, "rev-vdW-DF2": -1.54, "RPBE": -1.81}, "agreement": "The slab's 3 methods with dispersion agree on the sign, and span 0.28 eV, or 22% of r²SCAN+rVV10's value. RPBE, without dispersion, has the same sign as r²SCAN+rVV10.", "zero_point_term_to_add_eV": {"r²SCAN+rVV10": 0.13}}, {"quantity": "reaction energy before anything leaves", "definition": "The energy of the path's end less that of the reactants apart.", "eV": {"r²SCAN+rVV10": -1.38, "HSE06-D3(BJ)": -1.41, "rev-vdW-DF2": -1.66, "RPBE": -1.76}, "agreement": "The slab's 3 methods with dispersion agree on the sign, and span 0.28 eV, or 20% of r²SCAN+rVV10's value. RPBE, without dispersion, has the same sign as r²SCAN+rVV10.", "zero_point_term_to_add_eV": {"r²SCAN+rVV10": 0.16}}, {"quantity": "desorption energy of what leaves", "definition": "The energy of the products apart less that of the path's end. It includes the surface's relaxation afterwards, and no barrier to it was searched for.", "eV": {"r²SCAN+rVV10": 0.12, "HSE06-D3(BJ)": 0.15, "rev-vdW-DF2": 0.12, "RPBE": -0.04}, "agreement": "The slab's 3 methods with dispersion agree on the sign, and span 0.03 eV, or 25% of r²SCAN+rVV10's value. RPBE, without dispersion, has the opposite sign to r²SCAN+rVV10.", "zero_point_term_to_add_eV": {"r²SCAN+rVV10": -0.02}}], "rate_constants": {"about": "log₁₀ of rates in s⁻¹ over one saddle at one site, by harmonic transition-state theory. Each takes its method's energies, and r²SCAN+rVV10's quantum vibrations of the atoms that the zero-point terms cover, with those under 50 cm⁻¹ raised to that. The spread is that of the methods with dispersion. It isn't the whole error, since tunnelling, other paths, anharmonic motion and the other atoms' entropy are left out. None is given where a barrier is too low for the theory, or from a molecule that the method binds by under 3kT. They haven't been checked against measurements, and aren't rates of growth or etching.", "tables": [{"of": "From the gas over the saddle. It's for a free site and an ideal gas at 1 Torr, and holds while adsorbed molecules mostly desorb again. None is given where they would mostly fill the site.", "rates": [{"celsius": 400, "log10_per_second": {"r²SCAN+rVV10": 4.5, "HSE06-D3(BJ)": 3.3, "rev-vdW-DF2": null, "RPBE": 4.2}}, {"celsius": 600, "log10_per_second": {"r²SCAN+rVV10": 4.9, "HSE06-D3(BJ)": 3.9, "rev-vdW-DF2": null, "RPBE": 4.7}}, {"celsius": 800, "log10_per_second": {"r²SCAN+rVV10": 5.1, "HSE06-D3(BJ)": 4.4, "rev-vdW-DF2": null, "RPBE": 5.0}}, {"celsius": 1000, "log10_per_second": {"r²SCAN+rVV10": 5.3, "HSE06-D3(BJ)": 4.6, "rev-vdW-DF2": null, "RPBE": 5.2}}]}]}, "notes": ["Where two minima follow each other on the path, the saddle between them wasn't located. They can differ in conformation or in bonding.", "In the potential, 3 of the 3 paths that were found reached the product with no saddle.", "HSE06-D3(BJ)'s values are less sure, since the program warned of the surface before the step, intermediate 1 and the saddle (gap may close)."], "states": {"about": "All of these are r²SCAN+rVV10's, unless a key names another method. An atom's number is its place in the cell, and a bonded neighbour is any atom within about 1.3 times the sum of the covalent radii, which at a saddle can be a mere contact. Energies count from the surface before the step, with any arriving gas far away. An imaginary wavenumber is from DFT's curvature along a direction that the optimiser's model gave, so its size is a lower limit. Stiff vibrations are the harmonic ones above 1300 cm⁻¹, of the atoms around the reacting bonds alone. Bader's charges are left out where their basins were doubtful, and on a slab with covalent bonds between like atoms, where their signs can mislead. Löwdin's are on another scale, and are too positive by the electrons that their orbitals miss, as their mean shows. Atoms' moments are Hirshfeld's. A slab's gap and edges are those of the whole thin slab at its k-points, surface states and underside included, so they aren't the material's own. Those points omit Γ, so they can overstate even the slab's gap, and serve only to compare states. Where a molecule has no bound empty level, its LUMO is a state of its box. The dipole is the whole cell's, and is positive where its positive end is on top.", "in_order": [{"state": "the surface before the step", "is": "a minimum", "lengths_Å": {"Si11–Cl159": 2.05}, "bonded_neighbours_Å": {"Si11": "Cl159 2.05, Si27 2.33, Si12 2.40, P23 2.33", "Cl159": "Si11 2.05"}, "loewdin_charges_e": {"Si11": 0.42, "Cl159": -0.19, "mean of all atoms": 0.04}, "moments_muB": {"cell": 1.0}, "gap_eV": {"r²SCAN+rVV10": 0.15, "HSE06-D3(BJ)": 0.32}, "band_edges_from_the_vacuum_eV": {"r²SCAN+rVV10": {"highest_filled": -4.74, "lowest_empty": -4.58}, "HSE06-D3(BJ)": {"highest_filled": -4.78, "lowest_empty": -4.46}}, "dipole_e_Å": -1.17}, {"state": "the arriving gas", "is": "an atom of H", "bonded_neighbours_Å": {"H161": "none"}, "loewdin_charges_e": {"H161": 0.0, "mean of all atoms": 0.0}, "moments_muB": {"molecule": 1.0, "H161": 1.0}}, {"state": "the path's start", "is": "a minimum", "energy_eV": -0.07, "lengths_Å": {"H161–Cl159": 3.08, "Si11–Cl159": 2.05}}, {"state": "intermediate 1", "is": "a minimum", "energy_eV": -0.07, "lengths_Å": {"H161–Cl159": 3.02, "Si11–Cl159": 2.05}, "bonded_neighbours_Å": {"Si11": "Cl159 2.05, Si27 2.33, Si12 2.40, P23 2.33", "Cl159": "Si11 2.05", "H161": "none"}, "loewdin_charges_e": {"Si11": 0.42, "Cl159": -0.18, "H161": -0.01, "mean of all atoms": 0.04}, "moments_muB": {"cell": 0.0, "H161": -0.89}, "gap_eV": {"r²SCAN+rVV10": 0.16, "HSE06-D3(BJ)": 0.33}, "dipole_e_Å": -1.19}, {"state": "the saddle", "is": "a saddle", "energy_eV": 0.18, "lengths_Å": {"H161–Cl159": 1.71, "Si11–Cl159": 2.2}, "angles_deg": {"Si11–Cl159–H161": 174}, "imaginary_wavenumber_per_cm": 888, "bonded_neighbours_Å": {"Si11": "Cl159 2.20, P23 2.31, Si27 2.32, Si12 2.38", "Cl159": "Si11 2.20", "H161": "none"}, "loewdin_charges_e": {"Si11": 0.3, "Cl159": -0.16, "H161": 0.03, "mean of all atoms": 0.04}, "moments_muB": {"cell": 0.0, "H161": -0.52, "Cl159": -0.13}, "gap_eV": {"r²SCAN+rVV10": 0.17, "HSE06-D3(BJ)": 0.34}, "dipole_e_Å": -1.19}, {"state": "the path's end", "is": "a minimum", "energy_eV": -1.38, "lengths_Å": {"H161–Cl159": 1.28, "Si11–Cl159": 3.65}, "stiff_vibrations_per_cm": [2937], "bonded_neighbours_Å": {"Si11": "P23 2.38, Si27 2.41, Si12 2.45", "Cl159": "H161 1.28", "H161": "Cl159 1.28"}, "loewdin_charges_e": {"Si11": -0.1, "Cl159": -0.18, "H161": 0.28, "mean of all atoms": 0.04}, "gap_eV": {"r²SCAN+rVV10": 1.37, "HSE06-D3(BJ)": 1.79}, "dipole_e_Å": -1.04}, {"state": "the surface after the step", "is": "a minimum", "bonded_neighbours_Å": {"Si11": "P23 2.38, Si27 2.41, Si12 2.46"}, "loewdin_charges_e": {"Si11": -0.09, "mean of all atoms": 0.04}, "gap_eV": {"r²SCAN+rVV10": 1.39, "HSE06-D3(BJ)": 1.81}, "band_edges_from_the_vacuum_eV": {"r²SCAN+rVV10": {"highest_filled": -5.98, "lowest_empty": -4.58}, "HSE06-D3(BJ)": {"highest_filled": -6.26, "lowest_empty": -4.45}}, "dipole_e_Å": -1.23}, {"state": "the leaving gas", "is": "a molecule of HCl", "lengths_Å": {"H161–Cl159": 1.28}, "stiff_vibrations_per_cm": [2975], "bonded_neighbours_Å": {"Cl159": "H161 1.28", "H161": "Cl159 1.28"}, "loewdin_charges_e": {"Cl159": -0.19, "H161": 0.28, "mean of all atoms": 0.05}, "homo_lumo_gap_eV": {"r²SCAN+rVV10": 7.77, "HSE06-D3(BJ)": 8.29}}]}, "structures": {"about": "Positions in Å of the reacting groups and the atoms that hold them, with the vacuum along +z. The slab is periodic in its plane, so two bonded atoms may be printed a cell apart. The minima and saddles are r²SCAN+rVV10's.", "the path's start": "Si11 8.40 7.70 14.84; Si12 10.80 7.69 14.93; P23 7.83 5.77 13.67; Si27 7.77 9.64 13.71; Cl159 7.56 7.55 16.71; H161 5.87 9.53 18.35", "the saddle": "Si11 8.41 7.69 14.84; Si12 10.79 7.68 14.92; P23 7.83 5.78 13.67; Si27 7.77 9.62 13.71; Cl159 7.44 7.52 16.81; H161 6.55 7.32 18.25", "the path's end": "Si11 8.21 7.61 15.24; Si12 10.64 7.69 14.99; P23 7.84 5.84 13.69; Si27 7.80 9.48 13.79; Cl159 7.20 7.54 18.75; H161 6.75 7.60 19.95"}, "run_times": ["relaxations with the learned potential PET-MAD and D3(BJ) (160 atoms): 29 s on 8 vCPUs (AMD EPYC).", "search for the step's paths with the learned potential PET-MAD and D3(BJ) (161 atoms): 1,247 s on 16 vCPUs (AMD EPYC).", "r²SCAN+rVV10 relaxation in our DFT code, with the learned potential PET-MAD choosing the steps, 2 runs (159 to 160 atoms): 88 to 200 s each on 16 vCPUs (AMD EPYC).", "r²SCAN+rVV10 single point in our DFT code, with a search for lower electronic states, 6 runs (159 to 161 atoms): 150 to 327 s each on 16 vCPUs (AMD EPYC, Intel Xeon).", "r²SCAN+rVV10 relaxation of a molecule in our DFT code, with the learned potential PET-MAD choosing the steps, 2 runs (1 to 2 atoms): 21 to 35 s each on 8 vCPUs (AMD EPYC).", "r²SCAN+rVV10 single point of a molecule in our DFT code, with a search for lower electronic states, 2 runs (1 to 2 atoms): 21 to 34 s each on 8 vCPUs (AMD EPYC, Intel Xeon).", "r²SCAN+rVV10 search for saddles and their ends in our DFT code, with the learned potential PET-MAD choosing the steps (161 atoms): 3,524 s on 16 vCPUs (AMD EPYC).", "rev-vdW-DF2 single point of a molecule in our DFT code, with a search for lower electronic states, 2 runs (1 to 2 atoms): 10 to 16 s each on 8 vCPUs (AMD EPYC, Intel Xeon).", "RPBE single point of a molecule in our DFT code, with a search for lower electronic states, 2 runs (1 to 2 atoms): 7 to 8 s each on 8 vCPUs (AMD EPYC).", "HSE06-D3(BJ) single point of a molecule in our DFT code, with a search for lower electronic states, 2 runs (1 to 2 atoms): 8 to 16 s each on 8 vCPUs (AMD EPYC, Intel Xeon).", "rev-vdW-DF2 single point in our DFT code, with a search for lower electronic states (160 atoms): 208 s on 16 vCPUs (AMD EPYC).", "RPBE single point in our DFT code, with a search for lower electronic states (160 atoms): 168 s on 16 vCPUs (AMD EPYC).", "HSE06-D3(BJ) single point in our DFT code, with a search for lower electronic states (160 atoms): 29 s on one H200.", "rev-vdW-DF2 single points on 4 structures in our DFT code, with a search for lower electronic states (161 atoms): 727 s on 16 vCPUs (AMD EPYC).", "RPBE single points on 4 structures in our DFT code, with a search for lower electronic states (161 atoms): 591 s on 16 vCPUs (AMD EPYC).", "HSE06-D3(BJ) single points on 4 structures in our DFT code, with a search for lower electronic states (161 atoms): 101 s on one H200.", "r²SCAN+rVV10 force constants by finite differences in our DFT code, 5 runs (159 to 161 atoms): 475 to 2,305 s each on 16 vCPUs (AMD EPYC, Intel Xeon).", "r²SCAN+rVV10 force constants by finite differences in our DFT code, 2 runs (1 to 2 atoms): 24 to 28 s each on 8 vCPUs (AMD EPYC)."]}